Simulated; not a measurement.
{"formula": "Sr2IrNbO6", "space_group": "Fm-3m", "property": "band gap", "method": {"name": "HSE06, without phonons or spin–orbit coupling, but for the values that name the coupling", "program": "dft", "known_error": "We have no test on such crystals, and in our tests on nine compounds of Pd, Pt or Ir without moments, none an oxide, fluoride or chloride, HSE06 missed the measured gap by 0.3 eV on average, either way."}, "notes": ["If this gap lies between the filled and the empty d levels of Ir, excitations within that shell can absorb light far below it.", "The change that spin–orbit coupling makes to the gap is from HSE06 made self-consistent with it."], "structure": {"cell": {"a": 7.977}, "sites": [["Sr", "8c", 0.25, 0.25, 0.25], ["Ir", "4a", 0, 0, 0], ["Nb", "4b", 0.5, 0.5, 0.5], ["O", "24e", 0.2531, 0, 0]], "relaxed_in": "r²SCAN", "starting_structure": "a calculated one from the Open Quantum Materials Database"}, "values": {"band_gap_eV": 3.06, "gap_type": "indirect", "valence_top_at": "X", "conduction_bottom_at": "L", "least_direct_gap_eV": 3.15, "least_direct_gap_at": "X", "band_gap_with_spin_orbit_eV": 2.82, "least_direct_gap_with_spin_orbit_eV": 2.97}, "ground_state": {"method": "r²SCAN", "program": "dft", "energy_above_hull_meV_per_atom": 13, "band_gap_eV": 1.88, "band_gap_with_spin_orbit_eV": 1.7, "magnetic_order": "none"}, "run_times": {"this_property": ["HSE06 single point with band energies, 2 runs (10 atoms): 8 s (3×3×3 k-mesh, bands at 2 k-points) and 9 s (4×4×4 k-mesh, bands at 1 k-point) on 16 vCPUs (AMD EPYC).", "HSE06+SOC single point with band energies (10 atoms, 3×3×3 k-mesh, bands at 2 k-points): 32 s on 16 vCPUs (AMD EPYC).", "Together these used 13 vCPU-minutes."]}}